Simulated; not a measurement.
{"formula": "MgTaMn4", "space_group": "F-43m", "property": "a calculation that gave no result", "of": {"calculation": "magnetocrystalline anisotropy", "settings": {"functional": "r2SCAN", "self-consistent": false}}, "method": {"name": "magnetocrystalline anisotropy, for the crystal as relaxed in r²SCAN", "program": "dft"}, "notes": ["The remaining notes are on the crystal's structure and ground state.", "r²SCAN can give a metal moments that are too large, or that the real one lacks, and can choose the wrong order."], "caution": "The crystal's structure or ground state is in some doubt; see the notes after the results.", "structure": {"cell": {"a": 6.985}, "sites": [["Mg", "4a", 0, 0, 0], ["Ta", "4c", 0.25, 0.25, 0.25], ["Mn", "16e", 0.6257, 0.6257, 0.6257]], "relaxed_in": "r²SCAN", "starting_structure": "a calculated one from the Alexandria database"}, "ground_state": {"method": "r²SCAN", "program": "dft", "energy_above_hull_meV_per_atom": 136, "magnetic_order": "antiferromagnetic"}, "notes_on_the_results": {"notes": ["The anisotropy is not settled, since the spins' response to spin–orbit coupling comes out unstable. An unstable response may be the method's fault, or the calculated collinear order may be no minimum.", "The remaining notes are on the crystal's structure and ground state.", "In its magnetic order, a distortion strains the crystal by up to 0.6% and shifts atoms by up to 0.03 Å, which is averaged out in the structure that is given."]}, "run_times": {"this_calculation": ["r²SCAN single point with force-theorem magnetic anisotropy, stopped by an error, 3 runs (12 atoms, 216 k-points, spin-polarised): 38 to 96 s each on 16 vCPUs, summing to 3.0 min."]}}